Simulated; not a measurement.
{"formula": "EuIrIn4", "space_group": "Cmcm", "property": "magnetic ordering temperature, exchange couplings and magnons", "method": {"name": "r²SCAN+U (U = 5.4 eV on Eu) linear response, with a classical Monte Carlo", "program": "The DFT code and UppASD 6.0.2"}, "notes": ["The spins are turned slightly, with all the electrons free to relax, and the energy is mapped on E = −Σ J e·e over pairs of unit vectors, so a positive J favours parallel spins.", "The Curie–Weiss temperature is much rougher than an ordering temperature, and can have the wrong sign where couplings compete.", "A coupling's neighbours are the number of such pairs that an atom of its first site has, on average.", "The values leave out spin–orbit coupling.", "The remaining notes are on the crystal's structure and ground state.", "A real form can lie above another if it is made at high pressure or temperature. DFT can also misrank two forms, as r²SCAN puts rutile above anatase, and hcp Co above bcc.", "r²SCAN puts Eu's filled 4f levels too high, which narrows the gap of a compound of divalent Eu or closes it, and its volume can be 5% too small.", "r²SCAN can choose the wrong magnetic order in a metal."], "caution": "Some of these results are doubtful; see the notes after them.", "values": {"neel_temperature_K": 12, "mean_field_temperature_K": 23, "curie_weiss_temperature_K": -22, "model_keeps_the_order": true, "magnon_bandwidth_meV": 2.2, "fastest_magnon_speed_km_per_s": 1.3, "mean_spins_with_what_they_induce_μB": {"Eu": 7.14}, "chief_couplings": [{"pair": "Eu–Eu", "distance_Å": 4.49, "neighbours": 2, "spins": "opposed", "J_meV": -1.9}, {"pair": "Eu–Eu", "distance_Å": 5.67, "neighbours": 2, "spins": "parallel", "J_meV": 0.1}, {"pair": "Eu–Eu", "distance_Å": 6.07, "neighbours": 4, "spins": "half opposed", "J_meV": -0.3}, {"pair": "Eu–Eu", "distance_Å": 7.23, "neighbours": 4, "spins": "opposed", "J_meV": -0.65}, {"pair": "Eu–Eu", "distance_Å": 7.42, "neighbours": 2, "spins": "parallel", "J_meV": -0.41}, {"pair": "Eu–Eu", "distance_Å": 8.79, "neighbours": 4, "spins": "half opposed", "J_meV": 0.18}, {"pair": "Eu–Eu", "distance_Å": 8.99, "neighbours": 2, "spins": "parallel", "J_meV": -0.12}]}, "structure": {"cell": {"a": 4.493, "b": 17.055, "c": 7.422}, "sites": [["Eu", "4c", 0, 0.3744, 0.25], ["Ir", "4c", 0, 0.7253, 0.25], ["In", "4a", 0, 0, 0], ["In", "4c", 0, 0.5693, 0.25], ["In", "8f", 0, 0.1853, 0.0483]], "relaxed_in": "r²SCAN", "starting_structure": "a measured one from the Crystallography Open Database"}, "measured": ["The measured magnetic order is antiferromagnetic, down to 2 K, by magnetic susceptibility, on single crystals (Sarkar et al., “Crystal Structure and Magnetic Properties of a Zintl Phase EuIrIn₄: The First Member in the Eu-Ir-In Family”).", "A real order can be non-collinear, or repeat over a longer distance than any of the few arrangements that are calculated."], "ground_state": {"method": "r²SCAN", "program": "dft", "energy_above_hull_meV_per_atom": 12, "magnetic_order": "antiferromagnetic"}, "notes_on_the_results": {"notes": ["Europium's couplings are weak, so they can be sensitive to the PAW data, to the U, and to the orbitals on which that acts, which here are orthogonalised pseudo-atomic ones.", "In this calculation it is a metal.", "All of one atom's couplings add up to: Eu +5.98 meV. In such a sum each counts as positive where it favours this order. The model fades them out between 12 and 24 Å, and each sum is of the faded ones, though the chief couplings are given whole. In the model, parallel spins lie 5.9 meV per spin above this order, with the structure held.", "In the model this order is stable against every small turn, so no spiral, canting or other order lies lower.", "Couplings that oppose this order cancel 37% of those that favour it. The Monte Carlo's figure is sensitive to errors in that share.", "The magnons are from linear spin-wave theory without anisotropy. The long waves' speed in the slowest direction couldn't be settled. The higher magnons would be broadened by the electrons' spin flips.", "The response is on a k-mesh of 192 points, with a smearing of 0.1 eV.", "A metal's distant couplings converge slowly. In our test on 142 metals of up to 16 atoms, by the force theorem, a k-mesh 1.5 times as fine, with the couplings faded out by 36 Å, changed the mean-field temperature by a median 1%. It changed those stiffnesses and magnon speeds that we would give as values by a median 3%, and one in ten by over 14%, and it reversed the order's stability against small turns in 9 of the metals.", "The remaining notes are on the crystal's structure and ground state.", "Another structure of this formula, one built by analogy with a form of CaIrIn₄, in space group Pmma, lies 7 meV per atom below the crystal.", "Spin–orbit coupling takes the ground state's density of states at the Fermi level from 0.50 to 0.66 per eV per atom. So large a change may come from a sharp peak, and is then unreliable."]}, "run_times": {"this_property": ["r²SCAN+U single point (24 atoms, 24 k-points, spin-polarised, light settings): 16 s on 16 vCPUs (AMD EPYC).", "r²SCAN+U single point with exchange couplings (24 atoms, 192 k-points, spin-polarised): 25 min on 60 vCPUs (Intel Xeon).", "UppASD, classical Heisenberg Monte Carlo temperature scan with the model's ground state and spin waves (4 spins and 824 couplings per cell, supercells of some thousands of spins): 2.8 min on 2 vCPUs (AMD EPYC).", "Together these used 25 vCPU-hours."]}}